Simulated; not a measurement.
{"formula": "Ra2CuWO6", "space_group": "I4/mmm", "property": "altermagnetism and spin splitting", "method": {"name": "r²SCAN+U (U = 3 eV on Cu and 3 eV on W)", "program": "dft", "known_error": "Its classing of a given order agreed with a second analysis for all 137 antiferromagnets in our tests, so it is as sure as the calculated order and structure."}, "notes": ["In the calculated order, spins are opposed in half of the Cu–Cu pairs at 5.60 Å and in half at 6.02 Å. The real crystal's pattern can be another.", "The values leave out spin–orbit coupling.", "The remaining notes are on the crystal's structure and ground state.", "Nearly all the compounds of Ra from which the hull is built are copies of like elements' compounds, so a missing competing phase is likelier than usual.", "In our tests on ten oxides and oxychlorides of divalent Cu, the gap in r²SCAN with a U missed measured ones by 0.4 eV on average, and was from 1.0 too narrow to 0.4 too wide.", "r²SCAN+U can choose the wrong magnetic order, or give one to a crystal that really has none."], "structure": {"cell": {"a": 5.6, "c": 9.065}, "sites": [["Ra", "4d", 0, 0.5, 0.25], ["Cu", "2a", 0, 0, 0], ["W", "2b", 0, 0, 0.5], ["O", "4e", 0, 0, 0.2892], ["O", "8h", 0.2545, 0.2545, 0]], "relaxed_in": "r²SCAN+U (U = 3 eV on Cu and 3 eV on W)", "starting_structure": "a guess, made by putting other elements into another crystal's structure, with its cell estimated from like compounds, by learned potentials and a fit to DFT's volumes"}, "values": {"is_altermagnet": false, "largest_spin_moment_within_a_sphere_μB": 0.71}, "ground_state": {"method": "r²SCAN+U", "program": "dft", "energy_above_hull_meV_per_atom": 21, "magnetic_order": "antiferromagnetic"}, "notes_on_the_results": {"notes": ["It isn't an altermagnet, since a translation takes one spin's atoms to the other's, which makes the two spins' bands the same at every k-point. None of the orders that were searched is one."]}}